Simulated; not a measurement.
{"formula": "Ag3Au4Al2", "space_group": "C2/m", "property": "Bader charges", "method": {"name": "r²SCAN, with Bader's analysis of the density", "program": "our DFT code", "known_error": "In our tests on over 100 crystals, our DFT code's and VASP's mean charges of an element differed by 0.01 e in the median, and by about 0.3 e at most, in perchlorates, where our DFT code's match a calculation with all the electrons."}, "notes": ["Sites are numbered by element in the order of the structure's list, and are given only where an element's atoms differ by 0.05 e or more.", "A Bader charge is not an oxidation state: in a salt it's usually smaller, and in an alloy it also counts how the atoms share the space.", "Our own script averages the atoms' charges, and gives any maximum of the density on a bond between two like atoms of a non-metal or metalloid to those atoms.", "Electrons between the atoms, as in an electride, count as an atom's unless the density has a maximum there.", "The values leave out spin–orbit coupling."], "values": {"mean_charges_e": {"Ag": 0.07, "Au": -0.9, "Al": 1.7}, "charges_of_unlike_sites_e": {"Ag1": 0.1, "Ag2": 0.05, "Au1": -0.58, "Au2": -1.22}, "mean_basin_volumes_Å3": {"Ag": 15.9, "Au": 21.8, "Al": 8.1}}, "structure": {"cell": {"a": 7.861, "b": 4.506, "c": 8.541, "beta": 90.05}, "sites": [["Ag", "2a", 0, 0, 0], ["Ag", "4i", 0.3338, 0, 0.4821], ["Au", "4i", 0.001, 0, 0.3285], ["Au", "4i", 0.3328, 0, 0.1441], ["Al", "4i", 0.3347, 0, 0.8097]], "relaxed_in": "r²SCAN", "starting_structure": "a calculated one from the Alexandria database"}, "ground_state": {"method": "r²SCAN", "program": "our DFT code", "energy_above_hull_meV_per_atom": 52, "magnetic_order": "none"}, "notes_on_the_results": {"notes": ["The remaining notes are on the crystal's structure and ground state.", "The crystal's structure is within 0.1 Å of space group P-3m1."]}, "run_times": {"this_property": ["Our DFT code, r²SCAN single point with Bader charges (9 atoms, 576 k-points): 23 s on 16 vCPUs (Intel Xeon)."]}}